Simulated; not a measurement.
{"reaction": "Ge(dmamp)2 → Ge(dmamp) + dmamp", "what": "Loss of dmamp from bis(1-dimethylamino-2-methyl-2-propoxo)germanium as a radical, in the gas", "ligands": {"dmamp": "1-dimethylamino-2-methyl-2-propoxo"}, "about": "Each species is calculated as one uncharged molecule in vacuum, in its lowest form found, whatever its form in a real solid, liquid or vapour. Molecules are chosen to fill series, and some have never been made.", "series": ["Loss of dmamp from M(dmamp)2 as a radical, in the gas", "Loss of X from GeX2 as a radical, in the gas"], "method": {"program": "The DFT code, in Gaussian basis sets, with all electrons and scalar relativity (X2C).", "structures": "Shapes, conformers and spins were searched with the learned potential OrbMol-v2. The lowest few of each spin were then relaxed in PBE0-D3(BJ), which also gave the harmonic vibrations. That used x2c-TZVPPall on C and H, and the energies' basis on other atoms.", "energies": "Single points on those structures, each with a search for lower electronic states, in x2c-TZVPPall (quadruple zeta from K on) with added diffuse functions, and with no counterpoise correction. Open shells are unrestricted, and so is a singlet where that lowers it. Each species has the spin that is lowest in ωB97M-V, which is the main method. ωB97M(2) is a double hybrid.", "thermal_terms": "An ideal gas at 1 bar, of rigid rotors with PBE0-D3(BJ)'s unscaled harmonic vibrations. The entropy of modes under about 100 cm⁻¹ is damped by Grimme's formula. Only one conformer counts, so entropies and free energies of floppy molecules are rough. All the methods share these terms, and the spin–orbit shift.", "charges_and_bond_orders": "Intrinsic charges and spin populations come from the DFT code's own form of intrinsic atomic orbitals, and bond orders are Wiberg–Mayer indices in similar orbitals.", "spin_orbit_coupling": "Only degenerate radicals' first-order lowering is counted, from their PBE0 orbitals, or for a free atom from the DFT code's built-in PBE atom."}, "check_against_measurements": "This reaction counts as unchecked, as the check had too few cases like it. On 36 measured main-group bond enthalpies (nearly all to H, halogens or alkyls, and none of them to Ga or In), ωB97M-V is off by a mean of 10 kJ/mol (3.1%), and passes the marks that were set beforehand.", "check_of_the_search": "Of 139 random reactions that were searched again, with 2.5 times the effort and other random starts, 0 of 263 species and 2 of 32 saddles came out over 4 kJ/mol lower. The largest fall in a barrier was 41 kJ/mol (13%). The reaction enthalpies moved by a mean of 0.1 kJ/mol (0.04%). That leaves out 1 whose repeat hadn't ended.", "products_less_reactants": {"enthalpy_at_298_K_kJ_per_mol": {"ωB97M-V": 405.0, "PBE0-D3(BJ)": 370.6, "r²SCAN-D4": 358.9, "ωB97M(2)": 411.4}, "agreement": "The 4 values agree on its sign. They span 53 kJ/mol, or 13% of ωB97M-V's.", "its_parts_kJ_per_mol": {"ωB97M-V electronic energy": 415.8, "spin–orbit shift": 0.0, "PBE0-D3(BJ) zero-point energy": -12.1, "heating to 298 K": 1.3}, "PBE0-D3(BJ)_entropy_at_298_K_J_per_mol_K": 228, "ωB97M-V_Gibbs_energy_at_1_bar_kJ_per_mol": {"298 K": 337, "500 K": 289, "700 K": 241}, "D3(BJ)_dispersion's_part_of_PBE0's_value_kJ_per_mol": 28.3}, "the_broken_bond_in_PBE0-D3(BJ)": {"ligand": "dmamp", "binds": "by 1 of its 2 possible donor atoms", "distances_Å": {"Ge–O": 1.872, "Ge–N": 2.536}, "sum_of_those_bonds'_orders": 0.93, "relaxed_force_constant_N_per_m": 214, "ligand's_intrinsic_charge_e": -0.36, "ligand's_Bader_charge_e": -0.64, "electronic_energy_to_part_the_unrelaxed_fragments_kJ_per_mol": 419, "their_relaxation_afterwards_kJ_per_mol": {"the rest": -5, "the ligand": -32}}, "ceilings_on_the_rate": {"method": "A rough ceiling, as no path was searched: the equilibrium constant, times the rate at which the two products would rejoin if every collision of hard spheres 5 Å across did so, and at most kT/h. A barrier to rejoining, a change of spin or the need to line up makes the real rate lower, perhaps by powers of ten. It's the forward rate alone, in the high-pressure limit, so a small molecule at a reactor's pressure can be far slower, and a surface far faster. The rates aren't checked against measurements, and an error of 10 kJ/mol changes one 8-fold at 300 °C. The methods share their entropies, whose error can be tenfold too, and isn't in the spread.", "200 °C": {"log10_of_the_rate_per_s": {"ωB97M-V": -22.9, "PBE0-D3(BJ)": -19.1, "r²SCAN-D4": -17.8, "ωB97M(2)": -23.6}, "spread_across_methods_in_powers_of_ten": 5.8, "in_ωB97M-V": {"set_by": "the products' parting", "ΔH_kJ_per_mol": 404, "log10_of_the_prefactor_of_exp(−ΔH/RT)_per_s": 21.6}}, "300 °C": {"log10_of_the_rate_per_s": {"ωB97M-V": -15.1, "PBE0-D3(BJ)": -12.0, "r²SCAN-D4": -10.9, "ωB97M(2)": -15.7}, "spread_across_methods_in_powers_of_ten": 4.8, "in_ωB97M-V": {"set_by": "the products' parting", "ΔH_kJ_per_mol": 403, "log10_of_the_prefactor_of_exp(−ΔH/RT)_per_s": 21.6}}, "400 °C": {"log10_of_the_rate_per_s": {"ωB97M-V": -9.6, "PBE0-D3(BJ)": -7.0, "r²SCAN-D4": -6.1, "ωB97M(2)": -10.1}, "spread_across_methods_in_powers_of_ten": 4.1, "in_ωB97M-V": {"set_by": "the products' parting", "ΔH_kJ_per_mol": 401, "log10_of_the_prefactor_of_exp(−ΔH/RT)_per_s": 21.5}}}, "species": [{"species": "Ge(dmamp)2", "name": "bis(1-dimethylamino-2-methyl-2-propoxo)germanium", "formula": "C12H28GeN2O2", "spin": "singlet", "spins_tried": ["singlet", "triplet"], "starts_relaxed": {"by the learned potential": 46, "by DFT, until clearly higher": 5}, "in_PBE0-D3(BJ)": {"bonds_to_the_centre": [{"ligand": "dmamp", "count": 1, "binds": "by 2 of its 2 possible donor atoms", "distances_Å": {"Ge–O": 1.848, "Ge–N": 2.32}, "sum_of_those_bonds'_orders": 1.07, "ligand's_intrinsic_charge_e": -0.3}, {"ligand": "dmamp", "count": 1, "binds": "by 1 of its 2 possible donor atoms", "distances_Å": {"Ge–O": 1.872, "Ge–N": 2.536}, "sum_of_those_bonds'_orders": 0.93, "relaxed_force_constant_N_per_m": 214, "ligand's_intrinsic_charge_e": -0.36}], "angles_degrees": {"N–Ge–O": [77, 82], "O–Ge–O": [99]}, "centre's_charge_e": {"intrinsic": 0.65, "Bader": 1.25}, "dipole_moment_D": 0.88, "highest_filled_level_eV": -5.43, "orbital_gap_eV": 5.22, "zero_point_energy_kJ_per_mol": 1052.4, "entropy_at_298_K_J_per_mol_K": 616, "strongest_harmonic_infrared_bands_[cm⁻¹,km/mol]": [[968, 112], [2983, 158], [3000, 175], [3011, 140], [3126, 110]], "atoms_Å": "Ge 0.000 0.000 0.000; O -0.607 -0.677 1.609; C -1.862 -0.334 2.132; C -2.863 -1.456 1.864; C -1.718 -0.155 3.641; C -2.392 0.956 1.450; N -1.326 1.722 0.812; C -0.503 2.455 1.762; C -1.843 2.603 -0.222; H -2.928 -1.633 0.791; H -3.858 -1.201 2.240; H -2.537 -2.372 2.360; H -1.317 -1.073 4.074; H -1.036 0.658 3.888; H -2.684 0.054 4.107; H -2.937 1.581 2.171; H -3.080 0.674 0.654; H -1.104 3.163 2.347; H -0.009 1.758 2.435; H 0.265 3.007 1.219; H -2.375 2.005 -0.959; H -1.010 3.107 -0.715; H -2.515 3.365 0.194; O -1.513 -0.331 -1.051; C -1.416 -1.228 -2.119; C -2.824 -1.508 -2.628; C -0.594 -0.616 -3.255; C -0.836 -2.557 -1.597; N 0.364 -2.381 -0.791; C 1.595 -2.486 -1.552; C 0.403 -3.286 0.344; H -3.278 -0.580 -2.979; H -3.444 -1.908 -1.823; H -2.819 -2.223 -3.454; H -1.126 0.252 -3.649; H 0.375 -0.264 -2.899; H -0.434 -1.323 -4.072; H -0.662 -3.261 -2.423; H -1.600 -2.994 -0.953; H 1.581 -1.814 -2.406; H 2.439 -2.211 -0.918; H 1.754 -3.511 -1.921; H 0.446 -4.338 0.024; H 1.286 -3.071 0.948; H -0.471 -3.125 0.970"}}, {"species": "Ge(dmamp)", "name": "(1-dimethylamino-2-methyl-2-propoxo)germanium", "formula": "C6H14GeNO", "spin": "doublet", "⟨S²⟩_in_ωB97M-V": 0.753, "spins_tried": ["doublet", "quartet"], "starts_relaxed": {"by the learned potential": 50, "by DFT, until clearly higher": 2}, "in_PBE0-D3(BJ)": {"bonds_to_the_centre": [{"ligand": "dmamp", "count": 1, "binds": "by 2 of its 2 possible donor atoms", "distances_Å": {"Ge–O": 1.843, "Ge–N": 2.229}, "sum_of_those_bonds'_orders": 1.29, "ligand's_intrinsic_charge_e": -0.2}], "angles_degrees": {"N–Ge–O": [83]}, "centre's_charge_e": {"intrinsic": 0.2, "Bader": 0.58}, "centre's_intrinsic_spin_population": 0.93, "dipole_moment_D": 4.84, "highest_filled_level_eV": -3.6, "orbital_gap_eV": 2.97, "zero_point_energy_kJ_per_mol": 526.3, "entropy_at_298_K_J_per_mol_K": 433, "strongest_harmonic_infrared_bands_[cm⁻¹,km/mol]": [[645, 66], [966, 51], [1230, 60], [3017, 111], [3127, 64]], "atoms_Å": "Ge 0.000 0.000 0.000; O -0.385 1.801 -0.052; C -0.075 2.536 1.099; C -0.823 3.860 1.043; C 1.427 2.804 1.182; C -0.614 1.731 2.296; N -0.292 0.298 2.190; C 0.915 -0.064 2.935; C -1.407 -0.537 2.639; H -1.894 3.682 0.930; H -0.654 4.456 1.943; H -0.480 4.433 0.181; H 1.715 3.462 0.361; H 1.996 1.880 1.068; H 1.704 3.285 2.124; H -0.260 2.127 3.254; H -1.700 1.820 2.274; H 1.179 -1.098 2.717; H 0.747 0.043 4.014; H 1.744 0.571 2.638; H -2.289 -0.316 2.042; H -1.626 -0.364 3.700; H -1.151 -1.587 2.500"}}, {"species": "dmamp", "name": "1-dimethylamino-2-methyl-2-propoxyl radical", "formula": "C6H14NO", "smiles": "CN(C)CC(C)(C)[O]", "spin": "doublet", "⟨S²⟩_in_ωB97M-V": 0.758}], "run_times": ["search over shapes, conformers and spins, with the learned potential OrbMol-v2, 3 runs (22 to 45 atoms): 70 to 649 s each on 4 vCPUs (AMD EPYC).", "PBE0-D3(BJ) relaxations and vibrations, in the DFT code (45 atoms): 1,507 s on 16 vCPUs (AMD EPYC).", "single points in four functionals, with PBE0's charges and bond orders, in the DFT code (45 atoms): 431 s on 16 vCPUs (AMD EPYC).", "PBE0-D3(BJ) relaxations and vibrations, in the DFT code, 2 runs (22 to 23 atoms): 129 to 425 s each on 8 vCPUs (AMD EPYC).", "single points in four functionals, with PBE0's charges and bond orders, in the DFT code, 2 runs (22 to 23 atoms): 93 to 229 s each on 8 vCPUs (AMD EPYC).", "PBE0-D3(BJ) single points of the two unrelaxed fragments, in the DFT code (23 atoms): 19 s on 16 vCPUs (AMD EPYC)."]}